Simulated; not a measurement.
{"formula": "Ti4GaC3", "space_group": "P6_3/mmc", "property": "optical response and colour of a metal", "method": {"name": "r²SCAN", "program": "dft", "known_error": "In our tests on 21 metals, its reflectance near 633 nm missed the measured one by 4 percentage points in the median, but by 19 to 28 in copper, TiN and AuAl₂, and in an earlier test by 38 in VN."}, "notes": ["The spectrum is that of independent particles, without local fields or spin–orbit coupling. The free electrons' damping isn't calculated, but taken as 0.1 eV. The transitions between bands are smeared by 0.1 eV, and their lifetimes, which would smooth peaks and dips, are left out.", "A reflectance is a flat surface's at normal incidence, and the colour is that of its mirror reflection in daylight. They and ε are means over polarisations. The film is free-standing and has that mean ε, and the sunlight is AM1.5G. The sphere is far smaller than the wavelength, and a value for a range is a mean over photon energy.", "The lowest plasmon is taken as the first energy at which ε₁ rises through zero with an ε₂ under 2, or under 5 if that zero is sharp. The strongest peak of energy loss can lie far higher. Over 8 eV ε₁ often grazes zero, so the plasmon can be many eV wide, and another zero could have counted. Its energy hasn't been tested against measurement."], "values": {"unscreened_plasma_energy_of_free_electrons_eV": 3.15, "least_unscreened_plasma_energy_over_polarisations_eV": 1.63, "polarisation_of_plasmon_and_onset": "across c", "lowest_plasmon_eV": 12.3, "interband_onset_eV": null, "reflectance_percent": {"450 nm": 46, "550 nm": 51, "633 nm": 53, "650 nm": 54}, "permittivity_at_633_nm": {"ε1": 4.2, "ε2": 24}, "interband_ε2": {"0.5 eV": 37, "0.75 eV": 27, "1 eV": 23, "1.25 eV": 24, "1.5 eV": 24, "2 eV": 23, "3 eV": 15, "5 eV": 12}, "colour_CIELAB": {"L*": 77, "a*": 2, "b*": 5, "C*": 5}, "sunlight_absorbed_by_an_opaque_piece_percent": 47, "daylight_through_a_10_nm_film_percent": 24, "width_of_hyperbolic_range_eV": 0.0, "absorption_of_a_small_sphere_in_water_um2_per_um3": {"400 to 700 nm": 13, "700 to 1350 nm": 4.3}, "mean_interband_ε2_from_800_to_2500_nm": 26}, "structure": {"cell": {"a": 3.08, "c": 23.174}, "sites": [["Ti", "4e", 0, 0, 0.1554], ["Ti", "4f", "1/3", "2/3", 0.0517], ["Ga", "2c", "1/3", "2/3", 0.25], ["C", "2a", 0, 0, 0], ["C", "4f", "1/3", "2/3", 0.6099]], "relaxed_in": "r²SCAN", "starting_structure": "a calculated one from the Materials Project"}, "ground_state": {"method": "r²SCAN", "program": "dft", "energy_above_hull_meV_per_atom": 0, "magnetic_order": "none"}, "notes_on_the_results": {"notes": ["The free electrons' plasma energy is 3.15 eV (3.7 across c and 1.6 along c). The plasmon is given for light polarised across c, where the crystal conducts best. That polarisation's ε₁ first rises through zero at 0.88 eV, but with an ε₂ of 20 that is too damped to count as a plasmon. The lowest zero that is sharp, or has little loss, is the plasmon at 12.30 eV.", "For light polarised across c, the ε₂ of the transitions between bands is already over 1 at 0.3 eV, the lowest energy that is looked at, so no onset is given. A clear window, in which it stays under 1 just above the plasmon, is looked for only where the plasmon lies under 5 eV.", "At 633 nm, depending on the polarisation, it reflects 55% across c and 50% along c, a contrast of 5 points.", "The absorption of a small sphere of it in water has no strong, clear peak between 0.5 and 5 eV, but rises to 42 μm² per μm³ by 5 eV. The sphere's plasmon needs ε₁ near −3.5 and a small ε₂.", "From 0.3 eV, the lowest energy that is looked at, to 0.87 eV, ε₁ is negative for one polarisation and positive for another, and that is the widest of several such stretches. But to count as hyperbolic it has to be larger in size than ε₂ in both, and no such range is 0.05 eV wide. Within that stretch it comes nearest at 0.49 eV, where ε is −30 + 49i across c and 23 + 39i along c."]}, "run_times": {"this_property": ["r²SCAN single point with independent-particle optics (16 atoms, 392 k-points, 102 empty bands): 38 min on 4 vCPUs (AMD EPYC)."]}}